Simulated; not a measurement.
{"material": "amorphous Al₇₈Sr₂₂ oxide", "family": "silicate glasses and oxynitrides", "design": {"base": "Al", "second": "Sr", "second_percent": 22, "third": null, "third_percent": 0, "fourth": null, "fourth_percent": 0, "nitrogen": 0}, "nominal_atomic_percent": {"Al": 32.64, "O": 58.16, "Sr": 9.21}, "method": "One cell of this glass, which learned potentials quenched from the melt and DFT then relaxed. One cell's values scatter about the glass's. Springs kept the hot anions from pairing. So fast a quench leaves more disorder than a real glass has, and the composition may really crystallise or unmix. VASP then calculated the cells in r²SCAN+rVV10 at one k-point, without spin. A cell counts as relaxed if no force is over 0.15 eV/Å. A learned potential proposes how the ions follow a strain or a field, and directions in which it slides are pinned. That can leave one cell's modulus a fifth too high. The moduli are Voigt's averages, an upper bound. Neighbours are counted within 1.32 times the cation's usual distance to its three nearest anions, and their means are over the cations. The mean bond length averages each kind of bond's median. The formation energy is from the elements' crystals and molecules, whose runs had their own cutoff and k-meshes, with no correction. The electrons' responses are plain r²SCAN's. The spectrum is of independent electrons on a finer mesh, with the empty bands raised by HSE06's shift. Tauc's line is fitted where α is 30,000 to 200,000 per cm, and no gap is given where it ends well below the cells' lowest transitions. The index is at 633 nm, from ε∞ in a finite field, with that spectrum's dispersion.", "check_against_measurements": {"summary": "Against measurements on dense films and bulk glasses of oxides and oxynitrides, this method's mean error, and its root-mean-square error in a change, were: density 1% low and 5% (45 cases); Young's modulus 18% low and 21% (29 cases); index 1% high and 3% (34 cases); dielectric constant κ 3% low and 37% (76 cases); Tauc gap 13% low and 23% (31 cases, and 1 with no value). Over amorphous materials of all sorts, they were 1% high and 2% for 50 bond lengths, and 1% high and 13% for 53 coordination numbers. No formation energy or thermal conductivity was compared.", "properties": {"density": {"bar": "met", "least_change_taken_as_resolved": "12%"}, "Young's modulus": {"bar": "missed, with an error in a change of 21% (23% among films), against a bar of 11% and 64% for predicting no change", "least_change_taken_as_resolved": "26%"}, "refractive index": {"bar": "missed, with an error in a change of 4.1% among films, against a bar of 3.5% and 19% for predicting no change", "least_change_taken_as_resolved": "7%"}, "dielectric constant κ": {"bar": "missed, with an error in a change of 37% (45% among films), against a bar of 15% and 90% for predicting no change", "least_change_taken_as_resolved": "57%"}, "Tauc gap": {"bar": "missed, with an error in a change of 23%, against a bar of 9% and 39% for predicting no change", "least_change_taken_as_resolved": "26%"}, "mean bond length": {"bar": "missed, with an error in a change of 2.7% among films, against a bar of 2% and 22% for predicting no change", "least_change_taken_as_resolved": "4%"}, "mean coordination number": {"bar": "missed, with an error in a change of 13% (15% among films), against a bar of 10% and 69% for predicting no change", "least_change_taken_as_resolved": "17%"}}}, "atoms_in_the_cell": {"Al": 32, "O": 57, "Sr": 9}, "density_g_per_cm3": 3.498, "youngs_modulus_gpa": 107.044, "mean_coordination": 5.0, "mean_bond_length_angstrom": 2.052, "formation_energy_ev_per_atom": -3.241, "static_dielectric_constant": 8.847, "refractive_index": 1.691, "tauc_gap_ev": 5.213, "bulk_modulus_gpa": 82.954, "shear_modulus_gpa": 41.654, "electronic_dielectric_constant": 2.811, "hse06_gap_between_levels_at_gamma_ev": 4.526, "failures": [], "structure_from_the_learned_potential": {"cubic_cell_side_angstrom": 10.714, "positions_angstrom": {"Al": [[4.214, 0.144, 7.507], [8.688, 2.742, 9.381], [10.554, 8.192, 8.261], [9.042, 6.057, 4.877], [4.183, 7.357, 8.321], [2.439, 9.165, 6.469], [5.923, 9.951, 3.292], [0.208, 0.696, 8.655], [9.825, 2.494, 6.609], [1.806, 7.769, 1.435], [7.604, 3.765, 4.486], [3.454, 5.074, 5.931], [2.897, 2.199, 9.609], [3.949, 8.483, 3.751], [6.804, 6.444, 9.577], [9.33, 5.477, 7.946], [9.29, 7.325, 0.831], [4.299, 2.883, 1.272], [9.731, 1.637, 0.866], [9.024, 9.114, 5.632], [7.76, 10.029, 0.711], [0.749, 6.666, 5.932], [0.308, 9.487, 0.168], [6.811, 1.156, 5.465], [6.631, 1.944, 2.203], [3.622, 5.673, 2.519], [5.942, 1.368, 9.801], [4.092, 5.15, 10.166], [10.631, 8.302, 3.484], [9.079, 4.068, 1.975], [2.259, 2.035, 5.923], [4.333, 2.979, 4.413]], "O": [[9.209, 4.614, 3.836], [2.949, 2.002, 0.647], [10.404, 9.586, 4.678], [3.87, 4.817, 4.108], [0.611, 2.631, 5.753], [1.523, 8.645, 2.898], [1.813, 5.37, 5.887], [4.312, 7.26, 2.484], [5.716, 5.067, 9.654], [5.662, 8.601, 4.387], [10.311, 2.705, 2.232], [4.209, 4.649, 1.202], [8.123, 0.929, 1.47], [8.905, 3.313, 0.274], [2.704, 0.309, 6.494], [5.785, 2.206, 0.585], [4.923, 2.482, 2.818], [9.679, 1.309, 9.781], [5.692, 0.54, 6.723], [7.578, 6.933, 0.332], [0.054, 6.763, 4.327], [7.919, 10.454, 5.654], [9.265, 8.168, 2.398], [4.22, 9.996, 2.83], [3.083, 3.927, 9.479], [7.677, 5.845, 8.166], [2.754, 2.106, 4.224], [5.816, 7.764, 8.862], [4.383, 6.134, 6.992], [6.691, 0.771, 3.653], [9.451, 3.651, 8.031], [7.496, 3.393, 2.7], [9.14, 8.577, 7.307], [7.13, 2.191, 8.798], [2.968, 8.263, 5.132], [8.34, 7.681, 4.872], [3.396, 6.732, 9.78], [6.669, 9.298, 1.86], [6.025, 2.853, 5.13], [0.414, 9.69, 9.07], [3.736, 9.068, 7.756], [8.403, 2.435, 5.497], [9.083, 9.17, 10.645], [9.898, 0.899, 7.276], [6.527, 10.487, 10.17], [0.333, 7.667, 0.432], [9.661, 5.599, 1.339], [1.597, 1.683, 8.638], [9.94, 5.791, 6.376], [0.073, 0.22, 1.197], [3.631, 3.295, 6.261], [4.324, 1.178, 9.0], [10.367, 6.532, 8.88], [2.021, 6.017, 1.888], [7.286, 5.328, 5.246], [1.114, 8.067, 6.988], [2.246, 9.242, 0.492]], "Sr": [[6.988, 7.064, 2.778], [6.503, 7.441, 6.371], [9.415, 0.817, 3.743], [0.84, 5.218, 10.534], [0.936, 4.244, 3.794], [4.642, 8.946, 0.325], [7.941, 10.405, 8.196], [6.033, 4.004, 7.448], [2.191, 0.389, 2.381]]}}, "structure_relaxed_by_dft": {"cubic_cell_side_angstrom": 10.677, "positions_angstrom": {"Al": [[4.185, 0.163, 7.495], [8.658, 2.724, 9.351], [10.508, 8.147, 8.287], [9.0, 6.021, 4.89], [4.152, 7.372, 8.31], [2.382, 9.17, 6.504], [5.825, 9.831, 3.259], [0.2, 0.676, 8.648], [9.793, 2.465, 6.591], [2.001, 7.659, 1.42], [7.579, 3.72, 4.49], [3.459, 5.086, 5.912], [2.892, 2.241, 9.58], [3.635, 8.508, 3.62], [6.79, 6.479, 9.506], [9.288, 5.461, 7.929], [9.305, 7.328, 0.801], [4.343, 2.913, 1.266], [9.701, 1.607, 0.868], [9.026, 9.045, 5.606], [7.769, 9.949, 0.704], [0.766, 6.649, 5.921], [0.402, 9.422, 0.199], [6.78, 1.11, 5.432], [6.611, 1.878, 2.213], [3.563, 5.637, 2.504], [5.942, 1.368, 9.756], [4.086, 5.184, 10.146], [0.007, 8.261, 3.446], [9.04, 4.039, 1.99], [2.257, 2.066, 5.89], [4.343, 2.988, 4.4]], "O": [[9.165, 4.588, 3.842], [2.97, 2.06, 0.653], [10.426, 9.519, 4.667], [3.931, 4.861, 4.101], [0.605, 2.627, 5.73], [1.678, 8.543, 2.931], [1.817, 5.343, 5.846], [3.915, 7.339, 2.224], [5.703, 5.106, 9.619], [5.477, 8.384, 4.191], [10.297, 2.68, 2.228], [4.266, 4.676, 1.21], [8.11, 0.89, 1.48], [8.92, 3.302, 0.274], [2.67, 0.352, 6.496], [5.803, 2.189, 0.587], [4.928, 2.486, 2.813], [9.605, 1.264, 9.755], [5.672, 0.485, 6.695], [7.577, 6.972, 0.286], [0.058, 6.739, 4.318], [7.89, 10.36, 5.614], [9.299, 8.203, 2.372], [4.145, 10.029, 2.802], [3.073, 3.967, 9.458], [7.638, 5.852, 8.1], [2.745, 2.157, 4.193], [5.801, 7.798, 8.79], [4.353, 6.134, 7.005], [6.627, 0.686, 3.639], [9.418, 3.632, 8.005], [7.494, 3.315, 2.713], [9.131, 8.526, 7.282], [7.106, 2.2, 8.748], [2.944, 8.277, 5.183], [8.294, 7.64, 4.83], [3.402, 6.78, 9.808], [6.622, 9.239, 1.822], [6.013, 2.809, 5.12], [0.456, 9.647, 9.056], [3.683, 9.081, 7.787], [8.375, 2.379, 5.482], [9.113, 9.097, 10.592], [9.877, 0.867, 7.251], [6.548, 10.459, 10.128], [0.431, 7.602, 0.496], [9.55, 5.599, 1.372], [1.545, 1.718, 8.693], [9.926, 5.777, 6.375], [0.083, 0.197, 1.21], [3.641, 3.305, 6.233], [4.313, 1.21, 8.975], [10.286, 6.498, 8.926], [1.924, 5.815, 1.918], [7.257, 5.28, 5.266], [1.112, 8.009, 7.026], [2.255, 9.247, 0.515]], "Sr": [[7.029, 7.013, 2.71], [6.389, 7.464, 6.253], [9.393, 0.774, 3.726], [0.763, 5.098, 10.546], [0.912, 4.245, 3.774], [4.617, 9.013, 0.254], [7.897, 10.332, 8.142], [6.032, 4.023, 7.42], [2.173, 0.52, 2.353]]}}, "run_times": ["melt and quench on the learned potential PET-MAD-S 1.6 (with VASP's single points, to correct its pressure), 6 runs (98 atoms): 5,606 to 5,903 s each on 4 vCPUs (AMD EPYC).", "r²SCAN+rVV10 relaxation in VASP, 6 runs (98 atoms): 176 to 926 s each on 16 vCPUs (AMD EPYC, Intel Xeon).", "r²SCAN response to a field in VASP, 4 runs (98 atoms): 698 to 1,545 s each on 16 vCPUs (AMD EPYC, Intel Xeon).", "r²SCAN+rVV10 force constants in VASP, 4 runs (98 atoms): 360 to 786 s each on 16 vCPUs (AMD EPYC, Intel Xeon).", "r²SCAN+rVV10 elastic constants in VASP, 6 runs (98 atoms): 503 to 1,112 s each on 16 vCPUs (AMD EPYC, Intel Xeon).", "HSE06 levels in VASP, 4 runs (98 atoms): 132 to 180 s each on 16 vCPUs (AMD EPYC).", "r²SCAN optical spectrum in VASP, 4 runs (98 atoms): 473 to 652 s each on 16 vCPUs (AMD EPYC, Intel Xeon)."]}